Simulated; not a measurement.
{"formula": "Li3TiV2O6", "space_group": "P-1", "property": "refractive index and optical absorption", "method": {"name": "r²SCAN+U by independent particles, moved to HSE06's gap, without excitons, local fields, phonons or spin–orbit coupling", "program": "dft", "known_error": "We have no test on magnets, and in our tests on 54 other crystals with direct gaps over 1.2 eV, it missed the refractive index measured below the gap by 3% on average."}, "notes": ["HSE06 can hold up moments and open a false gap in a compound that is really a metal, as many with one d electron or a mixed valence are.", "The onsets share the error of HSE06's gap. In our tests on seven magnetic oxides of Ti or V, HSE06's gap was 0.9 to 2.2 eV wider than the measured one.", "The remaining notes are on the crystal's structure and ground state.", "The crystal's structure is within 0.1 Å of space group C2/m.", "In our tests on oxides, the gap in r²SCAN with a U missed measured ones by 0.5 eV on average, and was about as often too wide as too narrow.", "r²SCAN+U can choose the wrong magnetic order, or give one to a crystal that really has none.", "With a U, an order of the d orbitals can distort a crystal far more than it really does."], "caution": "Some of these results are doubtful; see the notes after them.", "values": {"refractive_index_at_long_wavelengths": 2.57, "electronic_permittivity": 6.81, "refractive_index_at_589_nm": 2.35, "refractive_index_at_589_nm_by_polarisation": {"at 51° from b": 2.33, "at 35° from c": 2.07, "at 18° from a": 2.65}, "birefringence_at_long_wavelengths": 1.138, "birefringence_at_589_nm": 0.584, "abbe_number": null, "onset_of_direct_absorption_at_1_per_μm_eV": 1.05, "onset_above_band_gap_eV": 0.1, "onset_of_direct_absorption_at_10_per_μm_eV": 1.79, "direct_absorption_at_589_nm_per_μm": 29, "efficiency_of_an_ideal_solar_cell_0.5_μm_thick_by_direct_absorption_percent": 27.1}, "structure": {"cell": {"a": 2.943, "b": 5.972, "c": 6.548, "alpha": 75.39, "beta": 77.04, "gamma": 89.36}, "sites": [["Li", "1a", 0, 0, 0], ["Li", "2i", 0.3283, 0.6672, 0.3393], ["Ti", "1c", 0, 0.5, 0], ["V", "2i", 0.3409, 0.1552, 0.344], ["O", "2i", 0.1451, 0.5889, 0.6838], ["O", "2i", 0.1638, 0.0813, 0.6691], ["O", "2i", 0.4986, 0.2729, 0.0055]], "relaxed_in": "r²SCAN+U (U = 1.4 eV on Ti and 1 eV on V)", "starting_structure": "a calculated one from the Materials Project"}, "ground_state": {"method": "r²SCAN+U", "program": "dft", "energy_above_hull_meV_per_atom": 11, "magnetic_order": "antiferromagnetic"}, "notes_on_the_results": {"notes": ["Every transition is moved up by 0.63 eV, which makes the least direct gap 1.04 eV, as in HSE06. The band gap in HSE06 is 0.94 eV, and without phonons nothing is absorbed between the two.", "The transition across r²SCAN+U's least direct gap is weak: its Kane energy 2|p|²/m is 0.06 eV, as a mean over polarisations. No transition at that point up to 3.0 eV higher has a mean Kane energy of 1 eV.", "Some polarisation reaches 1 per μm at 1.04 eV, and at 1.21 eV all of them do, a spread of 0.17 eV. The first polarisation lies at 41° from c and the last at 38° from c, 78° apart.", "Up to 8 eV, the mean ε₂, smoothed by 0.1 eV, has peaks of 2.7 at 1.2 eV, 10 at 2.0 eV and 3.5 at 5.4 eV.", "Light of 589 nm lies above the direct gap, so the index there is the real part of a complex one, which we haven't tested and which can change fast with the wavelength. The mean index doesn't rise from 656 nm to 486, where it is 3.43 and 1.42, so it has no Abbe number.", "The mean indices, the absorption, its onsets and the efficiency are from n and k averaged over the three principal polarisations, whose permittivities are the eigenvalues of the complex tensor. The electronic permittivity is the mean of those eigenvalues in the static limit, and so needn't be the mean index squared. At 589 nm the three polarisations have indices of 2.05, 2.37 and 2.64, and coefficients 4πk/λ of 2.8, 64 and 20 per μm. The principal polarisations aren't all linear here, so their indices differ from those of linear ones, which give the birefringence. The onsets that are given for single polarisations are for linear ones, which needn't be these. Where the polarisations differ much, a real film or powder can be far from their mean, depending on its grains' size and orientation. Strong transitions at lower photon energies push at least one polarisation's ε₁ near or below zero there. Local fields and those transitions' lifetimes would move and weaken that resonance, so the values at this wavelength are only rough.", "Sunlight (AM1.5G) offers 51.3 mA/cm² above the band gap of 0.94 eV, of which a film 500 nm thick on a mirror, with no reflection at its front, absorbs 45.1 by direct transitions. With only the radiative loss of a perfect absorber with that gap, a film's efficiency would be 27.1%. That is as uncertain as the absorption near the edge.", "The shift exceeds the gap that it corrects, so the strength of the absorption near the edge is uncertain. Where that absorption is strong, the index is uncertain too, even at long wavelengths. In a magnet one shift for all transitions is crude, and those within an ion's own shell, which colour many such crystals, are missing.", "The remaining notes are on the crystal's structure and ground state.", "The crystal's relaxation began in space group Cm with 12 atoms in the primitive cell, and didn't keep that symmetry.", "Against the structure on which the magnetic orders were first compared, the lowest one's relaxation strains the crystal by up to 2.9% and shifts atoms by up to 0.11 Å."]}, "run_times": {"this_property": ["HSE06 single point with band energies, 2 runs (24 atoms, 36 k-points, bands at 6 k-points, spin-polarised): 2.0 to 2.4 min each on 16 vCPUs (Intel Xeon).", "PBEsol+U single point, 2 runs (24 atoms, 18 k-points, spin-polarised): 12 to 17 s each on 4 vCPUs (Intel Xeon).", "PBEsol+U search for the lowest filling of the orbitals (24 atoms, 18 k-points, spin-polarised, light settings): 59 s on 4 vCPUs (Intel Xeon).", "r²SCAN+U single point with independent-particle optics (24 atoms, 200 k-points, 100-point k-mesh for the optics, 169 bands, k·p interpolation between the k-points, spin-polarised): 3.3 min on 16 vCPUs (Intel Xeon).", "r²SCAN+U single point with independent-particle optics (24 atoms, 200 k-points, 1 k-point for the optics, 57 empty bands, spin-polarised): 3.8 min on 16 vCPUs (Intel Xeon).", "Together these used 3.1 vCPU-hours."]}}